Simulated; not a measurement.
{"formula": "Tl3Sn2TaS6", "space_group": "C2/m", "property": "band gap", "method": {"name": "HSE06, without phonons or spin–orbit coupling, but for the values that name the coupling", "program": "dft", "known_error": "In our tests on 27 semiconductors to which it gave under 1 eV, HSE06 missed the measured gap by 0.2 eV on average."}, "notes": ["The change that spin–orbit coupling makes to the gap is from HSE06 made self-consistent with it.", "In our tests on 16 gaps under 4 eV, HSE06 with the coupling was 0.2 eV narrower than measured on average, and it can be 1 eV narrower in an ionic crystal.", "Coordinates of k are in the reciprocal axes of the conventional cell."], "values": {"band_gap_eV": 0.87, "gap_type": "indirect", "valence_top_at": "zone-boundary point k = (0.5, 0.5, 0)", "conduction_bottom_at": "zone-boundary point k = (0.5, 0.5, −0.5)", "least_direct_gap_eV": 0.98, "least_direct_gap_at": "zone-boundary point k = (0.5, 0.5, 0)", "band_gap_with_spin_orbit_eV": 0.74, "least_direct_gap_with_spin_orbit_eV": 0.86}, "structure": {"cell": {"a": 6.945, "b": 11.868, "c": 7.482, "beta": 107.31}, "sites": [["Tl", "2a", 0, 0, 0], ["Tl", "4g", 0, 0.328, 0], ["Sn", "4h", 0, 0.1667, 0.5], ["Ta", "2d", 0, 0.5, 0.5], ["S", "4i", 0.2734, 0, 0.7044], ["S", "8j", 0.2123, 0.3513, 0.6927]], "relaxed_in": "r²SCAN+rVV10", "starting_structure": "a calculated one from the Alexandria database"}, "ground_state": {"method": "r²SCAN+rVV10", "program": "dft", "energy_above_hull_meV_per_atom": 9, "band_gap_eV": 0.62, "band_gap_with_spin_orbit_eV": 0.49, "magnetic_order": "none"}, "notes_on_the_results": {"notes": ["The coupling changes the ground state's gap by at most a third, and on average narrows its direct gaps by under a third of the least one, so the bands are taken not to be inverted by it."]}, "run_times": {"this_property": ["HSE06 single point with band energies, 3 runs (12 atoms): from 13 s (18 k-points, bands at 5 k-points) to 20 s (63 k-points, bands at 6 k-points) on 16 vCPUs, summing to 49 s.", "HSE06 single point, 3 runs (12 atoms): from 16 s (36 k-points) to 20 s (18 k-points) on 16 vCPUs (Intel Xeon), summing to 56 s.", "HSE06+SOC single point with band energies (12 atoms, 36 k-points, bands at 1 k-point): 2.6 min on 32 vCPUs (Intel Xeon).", "Together these used 1.9 vCPU-hours."]}}